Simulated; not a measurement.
{"formula": "Fr2KYI6", "space_group": "Fm-3m", "property": "relaxed structure and formation energy", "method": {"name": "r²SCAN+rVV10", "program": "our DFT code", "known_error": "On compounds with a large volume per atom in our tests, it missed measured formation enthalpies by 0.06 eV per atom and volumes by 1.7% on average."}, "notes": ["A learned potential took the relaxation's first steps, and DFT finished it. No distortion of lower symmetry was looked for, except any that an order of spins or orbitals brings, so the crystal may be unstable against one.", "The values with spin–orbit coupling rest on a further run, with no atom moved. All the others leave it out. In our tests on six compounds, our DFT code and VASP differed by 0.01 eV per atom on average in the coupling's effect on the formation energy.", "The hull is built from a list of measured and predicted phases of these elements, in the same method. Most of those were relaxed by a learned potential and then loosely by DFT, which in a few left the potential's cell as it was.", "Our list of phases has no other structure of this formula, so none was compared.", "Nearly all the compounds of Fr from which the hull is built are copies of like elements' compounds, so a missing competing phase is likelier than usual.", "Francium has no stable isotope, so this crystal is radioactive.", "The gap of a halide in r²SCAN+rVV10 is typically 25 to 35% too narrow, by our tests.", "With spin–orbit coupling a gap in r²SCAN+rVV10 is usually too narrow, so it needn't be nearer the real one than the gap without."], "values": {"formation_energy_eV_per_atom": -1.689, "energy_above_hull_meV_per_atom": 31, "band_gap_eV": 3.69, "gap_is_direct": true, "least_direct_gap_eV": 3.69, "density_g_per_cm3": 4.51, "volume_Å3_per_atom": 49.14, "magnetic_order": "none", "formation_energy_with_spin_orbit_eV_per_atom": -1.672, "band_gap_with_spin_orbit_eV": 3.47, "least_direct_gap_with_spin_orbit_eV": 3.47, "dimensions_of_bonding": 3, "is_polar": false, "nearest_neighbours_Å": {"Y–I": 2.99, "K–I": 3.27, "Fr–I": 4.43}, "neighbours": {"Fr": "12 I at 4.43 Å [FrI₁₂ cuboctahedron]", "K": "6 I at 3.27 Å [KI₆ octahedron]", "Y": "6 I at 2.99 Å [YI₆ octahedron]", "I": "1 Y at 2.99 Å, 1 K at 3.27 Å and 4 Fr at 4.43 Å"}, "lowest_mixture_of_other_formulas": [{"formula": "Fr3Y2I9", "space_group": "R-3c", "share_of_atoms": 0.467, "formation_energy_eV_per_atom": -1.717, "structure_is_by_analogy": true}, {"formula": "Fr3YI6", "space_group": "P4_2/m", "share_of_atoms": 0.333, "formation_energy_eV_per_atom": -1.74, "structure_is_by_analogy": true}, {"formula": "KI", "space_group": "Fm-3m", "share_of_atoms": 0.2, "formation_energy_eV_per_atom": -1.693, "structure_is_from": "the Materials Project"}], "energy_above_that_mixture_meV_per_atom": 31}, "structure": {"cell": {"a": 12.526}, "sites": [["Fr", "8c", 0.25, 0.25, 0.25], ["K", "4a", 0, 0, 0], ["Y", "4b", 0.5, 0.5, 0.5], ["I", "24e", 0.261, 0, 0]], "relaxed_in": "r²SCAN+rVV10", "before_relaxation": {"source": "a guess, made by putting other elements into another crystal's structure, with its cell estimated from like compounds, by learned potentials and a fit to DFT's volumes", "space_group": "Fm-3m", "cell": {"a": 12.782}, "sites": [["Fr", "8c", 0.25, 0.25, 0.25], ["K", "4a", 0, 0, 0], ["Y", "4b", 0.5, 0.5, 0.5], ["I", "24e", 0.2619, 0, 0]]}}, "notes_on_the_results": {"notes": ["The formation energy is relative to bcc Fr (a calculated form, as the solid has never been made), bcc K, hcp Y (ferromagnetic in r²SCAN+rVV10, unlike the real metal; the moments lower that metal by about 40 meV per Y atom) and solid I₂.", "The relaxed crystal is itself among the listed phases, one built by analogy with a form of Cs₂KYI₆.", "No moments survive from a start with parallel spins.", "The band gap is direct, at Γ."]}, "run_times": {"relaxation_and_ground_state": ["The learned potential PET-MAD, first guess at the structure, which DFT may not use (10 atoms): 9 s on 4 vCPUs (Intel Xeon).", "Our DFT code, r²SCAN+rVV10 single point, 2 runs (10 atoms, 16 k-points): 21 s and 32 s (spin-polarised) on 4 vCPUs (AMD EPYC).", "Our DFT code, r²SCAN+rVV10 relaxation (10 atoms, 16 k-points, 8 steps): 93 s on 4 vCPUs (AMD EPYC).", "Our DFT code, r²SCAN+rVV10 relaxation (10 atoms, 5×5×5 k-mesh, 2 steps): 18 s on 16 vCPUs (AMD EPYC).", "Our DFT code, r²SCAN+rVV10 single point with band energies, 2 runs (10 atoms, 3×3×3 k-mesh): 23 s (bands at 7 k-points) and 33 s (bands at 22 k-points) on 4 vCPUs (AMD EPYC).", "Our DFT code, r²SCAN+rVV10+SOC single point with band energies, 2 runs (10 atoms, 16 k-points): 48 s (bands at 8 k-points) and 3.2 min (with a search for the band edges over many further k-points) on 16 vCPUs.", "Together these used 83 vCPU-minutes."]}}